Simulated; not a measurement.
{"material": "amorphous GeO₂", "defect": "interstitial O", "method": "These results are calculated by density functional theory, in the hybrid HSE06 unless a key names another functional. The film is modelled by 6 periodic cells, with no surface, which were chosen from 11 for a low energy and a wide gap. First the learned potential PET-MAD-S 1.6 quenched them from the melt at about 60 K/ps, with springs to keep hot anions from pairing. r²SCAN then aged each by keeping whichever of over 100 local disturbances lowered it, and r²SCAN+rVV10 relaxed it to zero stress. Plain r²SCAN then relaxed its atoms once more. Each site is a random hollow of a cell. The film only relaxes about the defect, and isn't melted or annealed with it. The search can move the defect by a bond or more, and to another place at each charge. Our plane-wave PAW DFT code relaxed each charge at fixed volume and spin, first in r²SCAN (500 eV) from distorted starts and from the neighbouring charges' structures, and then in HSE06 (450 eV) from the best of those, at the k-point (¼, ¼, ¼), with Γ too for the band edges. Spin–orbit coupling and zero-point motion are left out. Charged cells have Kumagai and Oba's correction, and vertical levels that of Gake et al., both in our own code, with the film's dielectric constants from perturbation theory in r²SCAN, at Γ in one to three of its cells.", "known_error": "In our tests, mostly on vacancies, H and main-group guests in oxides and nitrides, a site's thermodynamic level in HSE06 moved by 0.05 eV in VASP at the same structures (root mean square), by 0.2 in a cell four times as large, and by 0.2 with 60% more starts, which moved a mean of six sites by 0.1. Most hardly moved, and a few by 1 eV or more. Those starts moved HSE06's vertical levels by 0.4 eV, and formation energies in both HSE06 and r²SCAN by 0.2, apart from two sites in Si₃N₄. Where we compared them, HSE06's gaps of such cells lay from about 1.5 eV under measured ones (SiO₂ and AlN) to about 1 over (Nb₂O₅), so whether a level near an edge is in a real film's gap isn't settled.", "check_against_measurements": "In HSE06, eleven vertical levels in amorphous oxides were 0.9 eV from measured absorption, photoemission and detrapping energies (root mean square), which misses our bar of 0.6, though an absorption also has the attraction that these leave out. The error in a change was 1.2 eV, against 2.1 for predicting none. HSE06's thermodynamic levels in two silicate glasses failed against redox potentials in melts: under 80% of pairs were in order, and changes were worse than predicting none. A melt compensates each charge and these cells don't, and the errors follow the defect's charge, by about 1 eV for each unit.", "definitions": "A level is the Fermi level at which two relaxed charges are equal in energy, whatever barrier lies between them. A vertical level keeps the atoms of its first charge, and has no attraction between electron and hole. Each method's edges are its own highest filled and lowest empty levels of the same cell with nothing added. They can be tail states, and they and the film's own traps can lie on the miscoordinated atoms that a fast quench leaves. U is the level at which a charge gains an electron less that at which it loses one. It is given only at sites where every carrier is on or beside the defect, so its mean needn't be the difference of the mean levels. A carrier counts as spread if under about half of it lies in a sphere of 15 atoms' volume. So small a cell can't hold a shallow, hydrogen-like state. A state with no unpaired electron is spin-restricted. Each method has its own state of each charge, which is the lowest that it found, except that one with a spread carrier has to be 0.7 eV lower to count, and one with a carrier trapped elsewhere 0.5 eV. Charges that weren't tried can be lower, as the film itself can trap further carriers. A bond is any contact within 0.45 Å of the covalent radii's sum that no third atom bridges at over 80°. Formation energies have the Fermi level at the method's own valence edge, and exchange atoms with O₂ molecules. They leave out what the glass itself gained, where undoing the defect shows a gain. An atom's spin or share is that in its Voronoi cell.", "charges_tried": ["+1", "0", "−1", "−2"], "site": "1 of 6", "place_angstrom": [8.66, 3.82, 11.08], "the_host_cells_atoms_by_number_of_bonds_in_r2scan": {"Ge": {"4": 36}, "O": {"2": 72}}, "structure_before_relaxing_made_from_the_r2scan_host": {"lattice_angstrom": [[11.444, -0.068, -0.373], [-0.068, 12.42, 0.459], [-0.373, 0.459, 12.699]], "positions_angstrom": {"Ge1": [3.76, 1.46, 8.54], "Ge2": [0.64, 10.19, 10.14], "Ge3": [9.76, 11.11, 5.65], "Ge4": [7.08, 12.01, 9.67], "Ge5": [5.91, 4.74, 8.58], "Ge6": [6.96, 0.12, 1.42], "Ge7": [3.32, 8.8, 7.38], "Ge8": [0.88, 7.41, 3.14], "Ge9": [10.49, 8.45, 7.55], "Ge10": [5.76, 1.45, 11.22], "Ge11": [6.03, 5.96, 5.7], "Ge12": [4.54, 4.21, 11.34], "Ge13": [0.27, 11.69, 3.42], "Ge14": [8.16, 3.76, 5.12], "Ge15": [1.44, 3.83, 12.11], "Ge16": [4.86, 7.42, 12.42], "Ge17": [2.68, 9.98, 2.54], "Ge18": [5.54, 9.24, 9.69], "Ge19": [11.09, 4.19, 6.23], "Ge20": [-0.17, 1.21, 6.78], "Ge21": [9.24, 10.26, 10.93], "Ge22": [9.39, 7.96, 2.38], "Ge23": [6.57, 2.08, 7.36], "Ge24": [7.41, 10.18, 3.67], "Ge25": [11.04, 1.77, 0.88], "Ge26": [1.26, 6.89, 6.11], "Ge27": [7.54, 7.35, 8.1], "Ge28": [8.21, 2.91, 2.11], "Ge29": [0.89, 6.27, 0.23], "Ge30": [9.81, 11.58, 0.73], "Ge31": [2.2, 9.34, 12.5], "Ge32": [4.9, 8.51, 4.62], "Ge33": [7.41, 5.89, 1.35], "Ge34": [0.74, 2.91, 9.08], "Ge35": [9.13, 7.42, 12.09], "Ge36": [1.94, 11.64, 7.79], "O37": [2.0, 11.35, 3.38], "O38": [0.73, 11.54, 9.04], "O39": [10.75, 7.72, 3.42], "O40": [8.85, 8.56, 10.79], "O41": [8.56, 11.0, 12.35], "O42": [9.99, 7.98, 0.74], "O43": [-0.13, 2.69, 5.87], "O44": [2.2, 10.05, 10.9], "O45": [10.34, 1.03, 12.32], "O46": [4.0, 8.82, 8.98], "O47": [7.2, 0.84, 10.44], "O48": [-0.19, 7.68, 6.62], "O49": [9.27, 7.39, 8.2], "O50": [3.12, 3.36, 11.92], "O51": [4.82, 2.18, 7.36], "O52": [8.93, 3.19, 3.67], "O53": [0.53, 3.16, 10.78], "O54": [8.59, 9.48, 2.59], "O55": [8.43, 6.52, 2.62], "O56": [9.79, 12.65, 6.44], "O57": [5.65, 8.4, 11.22], "O58": [6.99, 0.42, 7.7], "O59": [0.75, 5.27, 5.72], "O60": [0.22, 4.37, 8.26], "O61": [11.0, 10.74, 1.7], "O62": [6.97, 1.68, 2.2], "O63": [11.59, 8.7, 8.89], "O64": [5.23, 5.09, 7.0], "O65": [6.9, 4.88, 4.66], "O66": [10.4, 6.26, 11.86], "O67": [4.81, 5.71, 12.12], "O68": [1.22, 12.79, 6.71], "O69": [9.61, 2.77, 1.06], "O70": [6.83, 8.86, 8.59], "O71": [6.88, 6.09, 9.13], "O72": [2.57, 7.23, 7.22], "O73": [4.83, 6.77, 4.71], "O74": [4.55, 9.16, 6.2], "O75": [8.69, -0.15, 1.33], "O76": [0.0, 0.98, 2.76], "O77": [1.9, 7.39, 4.55], "O78": [6.58, 8.83, 4.34], "O79": [4.05, 9.3, 3.34], "O80": [2.1, 10.03, 7.13], "O81": [0.99, 2.8, 0.84], "O82": [7.37, 2.39, 5.86], "O83": [7.71, 6.5, 12.42], "O84": [2.35, 2.47, 8.58], "O85": [0.73, 8.37, 12.38], "O86": [6.99, 3.35, 8.51], "O87": [9.37, 4.56, 6.12], "O88": [4.39, 1.25, 10.16], "O89": [9.79, 9.9, 6.9], "O90": [6.29, 11.24, 2.87], "O91": [8.56, 11.1, 9.56], "O92": [7.15, 7.08, 6.42], "O93": [11.1, 10.93, 4.53], "O94": [5.89, 3.14, 11.66], "O95": [1.48, 8.75, 2.23], "O96": [4.52, 4.48, 9.6], "O97": [3.01, 10.24, 0.84], "O98": [10.94, 10.61, 10.99], "O99": [3.29, 8.02, 12.79], "O100": [8.21, 11.12, 4.89], "O101": [0.92, 6.08, 1.99], "O102": [5.96, 0.07, 0.0], "O103": [3.44, 12.25, 8.41], "O104": [5.73, 10.94, 10.03], "O105": [7.15, 4.21, 1.62], "O106": [1.58, 5.57, 12.19], "O107": [-0.32, 1.65, 8.48], "O108": [6.05, 6.98, 1.27], "O109": [8.66, 3.82, 11.08]}}, "gap_in_hse06_ev": 5.41, "gap_in_r2scan_ev": 4.13, "levels": [{"charges": "+1/0", "above_valence_edge_in_hse06_ev": 1.6, "below_conduction_edge_in_hse06_ev": 3.81, "above_valence_edge_in_r2scan_ev": 0.73}, {"charges": "0/−1", "above_valence_edge_in_hse06_ev": 4.01, "below_conduction_edge_in_hse06_ev": 1.4, "above_valence_edge_in_r2scan_ev": 2.94}, {"charges": "−1/−2", "above_valence_edge_in_hse06_ev": 3.6, "below_conduction_edge_in_hse06_ev": 1.81, "above_valence_edge_in_r2scan_ev": 2.6}, {"charges": "0/−2", "above_valence_edge_in_hse06_ev": 3.8, "below_conduction_edge_in_hse06_ev": 1.6, "above_valence_edge_in_r2scan_ev": 2.77}], "vertical_levels": [{"from_charge": "+1", "to_charge": "0", "above_valence_edge_in_hse06_ev": 3.49, "below_conduction_edge_in_hse06_ev": 1.92}, {"from_charge": "0", "to_charge": "+1", "above_valence_edge_in_hse06_ev": 0.01, "below_conduction_edge_in_hse06_ev": 5.4}, {"from_charge": "−1", "to_charge": "0", "above_valence_edge_in_hse06_ev": 0.6, "below_conduction_edge_in_hse06_ev": 4.8}, {"from_charge": "−1", "to_charge": "−2", "above_valence_edge_in_hse06_ev": 6.68, "below_conduction_edge_in_hse06_ev": -1.27, "notes_on_hse06": ["Here it lies within the conduction band."]}, {"from_charge": "−2", "to_charge": "−1", "above_valence_edge_in_hse06_ev": 1.78, "below_conduction_edge_in_hse06_ev": 3.62}], "u_by_charge_in_hse06_ev": {"0": 2.41, "−1": -0.41}, "states_in_hse06": [{"charge": "+1", "unpaired_electrons": 1, "carriers": "on or beside the defect", "lowest_of_the_charges_tried_at_fermi_levels": "below 1.60 eV", "formation_energy_in_hse06_ev": -0.48, "formation_energy_in_r2scan_ev": 0.3, "correction_included_in_hse06_ev": 0.36, "bonds_of_the_added_O": "O at 1.29, Ge at 1.94 Å", "O_atoms_that_moved_over_1.2_angstrom_and_may_have_moved_the_defect": 1, "new_bonds_between_anions": ["O69–O109 at 1.29 Å"], "atoms_with_most_spin": [{"atom": "O69", "spin": 0.49, "from_the_added_atom_angstrom": 1.3, "bonds": "O at 1.29, Ge at 1.96 Å"}, {"atom": "O109", "spin": 0.48}], "other_minima": [{"uncorrected_energy_over_this_in_hse06_ev": 0.33, "unpaired_electrons": 1}], "unpaired_electrons_tried_in_either_method": [1, 3], "starts": {"HSE06": 2, "r²SCAN": 27}, "largest_force_ev_per_angstrom": 0.035, "relaxed_positions_of_atoms_that_moved_over_0.15_angstrom": {"Ge12": [4.71, 4.25, 11.33], "Ge15": [1.63, 3.89, 12.04], "Ge16": [4.87, 7.5, 12.27], "Ge22": [9.33, 7.87, 2.51], "Ge25": [11.49, 1.66, 0.85], "Ge28": [7.58, 3.03, 2.23], "Ge33": [7.23, 6.0, 1.39], "O39": [10.69, 7.44, 3.48], "O40": [8.83, 8.54, 10.95], "O42": [9.93, 7.91, 0.87], "O43": [-0.28, 2.65, 5.89], "O48": [-0.19, 7.54, 6.67], "O50": [3.29, 3.44, 11.92], "O52": [8.67, 3.19, 3.55], "O54": [8.68, 9.45, 2.76], "O55": [8.21, 6.55, 2.72], "O56": [9.81, 12.56, 6.59], "O61": [10.95, 10.87, 1.76], "O62": [6.58, 1.64, 2.18], "O67": [4.96, 5.78, 12.07], "O69": [8.96, 2.68, 0.89], "O75": [8.59, 0.02, 1.31], "O76": [0.25, 0.99, 2.78], "O79": [4.02, 9.16, 3.25], "O81": [1.36, 2.73, 0.82], "O83": [7.75, 6.36, 12.58], "O87": [9.4, 4.62, 5.99], "O89": [9.72, 9.75, 6.76], "O95": [1.27, 8.82, 2.4], "O99": [3.25, 7.99, 12.5], "O105": [6.67, 4.38, 1.73], "O108": [6.0, 7.2, 1.14], "O109": [9.76, 3.41, 14.06]}}, {"charge": "0", "unpaired_electrons": 0, "carriers": "on or beside the defect", "lowest_of_the_charges_tried_at_fermi_levels": "above 1.60 eV and below 3.80 eV", "formation_energy_in_hse06_ev": 1.12, "formation_energy_in_r2scan_ev": 1.04, "bonds_of_the_added_O": "O at 1.43, Ge at 1.78 Å", "O_atoms_that_moved_over_1.2_angstrom_and_may_have_moved_the_defect": 1, "new_bonds_between_anions": ["O69–O109 at 1.43 Å"], "other_minima": [{"uncorrected_energy_over_this_in_hse06_ev": 0.2, "unpaired_electrons": 0}], "unpaired_electrons_tried_in_either_method": [0, 2], "starts": {"HSE06": 3, "r²SCAN": 39}, "largest_force_ev_per_angstrom": 0.015, "relaxed_positions_of_atoms_that_moved_over_0.15_angstrom": {"Ge12": [4.69, 4.25, 11.31], "Ge15": [1.6, 3.81, 12.11], "Ge25": [11.34, 1.77, 0.92], "Ge28": [7.79, 3.0, 2.08], "Ge33": [7.25, 5.97, 1.41], "O39": [10.69, 7.56, 3.49], "O50": [3.27, 3.42, 11.89], "O52": [8.76, 3.18, 3.52], "O55": [8.25, 6.58, 2.71], "O56": [9.83, 12.57, 6.57], "O62": [6.65, 1.69, 2.16], "O67": [4.95, 5.77, 12.03], "O69": [8.93, 2.78, 0.73], "O76": [0.14, 0.99, 2.82], "O81": [1.42, 2.54, 0.84], "O89": [9.74, 9.78, 6.79], "O95": [1.33, 8.8, 2.36], "O99": [3.26, 7.96, 12.53], "O105": [6.75, 4.36, 1.77], "O108": [5.99, 7.14, 1.19], "O109": [9.89, 3.62, 13.82]}}, {"charge": "−1", "unpaired_electrons": 1, "carriers": "on or beside the defect", "formation_energy_in_hse06_ev": 5.13, "formation_energy_in_r2scan_ev": 3.97, "correction_included_in_hse06_ev": 0.24, "bonds_of_the_added_O": "Ge at 1.70, Ge at 1.84 Å", "O_atoms_that_moved_over_1.2_angstrom_and_may_have_moved_the_defect": 2, "atoms_with_most_spin": [{"atom": "O50", "spin": 0.93, "from_the_added_atom_angstrom": 2.5, "bonds": "Ge at 1.78 Å"}], "other_minima": [{"uncorrected_energy_over_this_in_hse06_ev": 0.24, "unpaired_electrons": 1}], "unpaired_electrons_tried_in_either_method": [1], "starts": {"HSE06": 2, "r²SCAN": 28}, "largest_force_ev_per_angstrom": 0.015, "relaxed_positions_of_atoms_that_moved_over_0.15_angstrom": {"Ge3": [9.76, 11.3, 5.56], "Ge5": [6.22, 4.82, 8.54], "Ge9": [10.63, 8.72, 7.43], "Ge11": [6.16, 6.03, 5.64], "Ge12": [4.57, 4.32, 11.19], "Ge13": [0.23, 11.83, 3.28], "Ge15": [1.54, 3.64, 12.21], "Ge19": [11.08, 4.2, 6.4], "Ge25": [10.83, 1.91, 0.76], "Ge27": [7.71, 7.45, 7.98], "Ge28": [8.03, 2.9, 2.17], "Ge29": [0.95, 6.1, 0.24], "Ge34": [0.72, 2.81, 9.2], "O38": [0.95, 11.67, 9.19], "O43": [0.04, 2.79, 5.94], "O45": [10.13, 1.13, 12.24], "O48": [-0.04, 8.09, 6.44], "O49": [9.41, 7.65, 8.02], "O50": [2.35, 2.56, 13.37], "O51": [4.86, 2.31, 7.5], "O53": [0.54, 2.92, 10.89], "O56": [9.75, 12.89, 6.24], "O57": [5.7, 8.27, 11.13], "O59": [0.59, 5.42, 5.91], "O60": [0.2, 4.31, 8.42], "O61": [10.97, 10.87, 1.58], "O62": [6.83, 1.64, 2.28], "O63": [11.69, 8.85, 8.81], "O64": [5.49, 5.14, 6.98], "O69": [9.28, 2.71, 1.0], "O71": [7.33, 6.08, 8.99], "O76": [-0.07, 1.1, 2.6], "O79": [3.93, 9.33, 3.42], "O81": [0.47, 3.21, 0.68], "O84": [2.26, 2.35, 8.49], "O85": [0.78, 8.25, 12.45], "O86": [7.15, 3.33, 8.52], "O87": [9.35, 4.43, 6.23], "O89": [10.02, 10.26, 6.93], "O92": [7.27, 7.19, 6.31], "O93": [11.01, 11.08, 4.37], "O96": [4.84, 4.86, 9.55], "O103": [3.52, 12.33, 8.21], "O105": [7.01, 4.24, 1.74], "O106": [1.68, 5.44, 12.26], "O109": [14.5, 3.48, 10.8]}}, {"charge": "−2", "unpaired_electrons": 0, "lowest_of_the_charges_tried_at_fermi_levels": "above 3.80 eV", "formation_energy_in_hse06_ev": 8.73, "formation_energy_in_r2scan_ev": 6.57, "correction_included_in_hse06_ev": 1.02, "bonds_of_the_added_O": "Ge at 1.87, Ge at 1.92, Ge at 1.99 Å", "O_atoms_that_moved_over_1.2_angstrom_and_may_have_moved_the_defect": 1, "other_minima": [{"uncorrected_energy_over_this_in_hse06_ev": 0.1, "unpaired_electrons": 0}], "unpaired_electrons_tried_in_either_method": [0], "starts": {"HSE06": 3, "r²SCAN": 19}, "largest_force_ev_per_angstrom": 0.015, "relaxed_positions_of_atoms_that_moved_over_0.15_angstrom": {"Ge1": [3.87, 1.47, 8.39], "Ge5": [5.98, 4.59, 8.38], "Ge8": [0.71, 7.35, 3.24], "Ge10": [5.7, 1.6, 11.12], "Ge11": [6.16, 5.96, 5.58], "Ge12": [4.06, 4.13, 10.9], "Ge14": [8.3, 3.69, 5.1], "Ge15": [1.54, 3.78, 12.0], "Ge16": [4.61, 7.2, 12.13], "Ge19": [11.13, 4.1, 6.41], "Ge20": [-0.03, 1.23, 6.99], "Ge22": [9.21, 8.01, 2.43], "Ge23": [6.69, 1.96, 7.16], "Ge24": [7.42, 10.39, 3.73], "Ge28": [8.37, 2.92, 2.09], "Ge29": [0.79, 6.17, 0.33], "Ge31": [2.08, 9.22, 12.5], "Ge33": [7.27, 5.88, 1.23], "Ge34": [1.05, 3.04, 9.3], "O38": [0.91, 11.62, 9.08], "O39": [10.52, 7.52, 3.46], "O42": [9.86, 8.04, 0.82], "O50": [3.24, 3.42, 12.35], "O51": [4.95, 2.06, 7.14], "O52": [9.11, 3.25, 3.63], "O53": [0.46, 2.81, 10.96], "O54": [8.6, 9.59, 2.74], "O55": [7.96, 6.8, 2.53], "O56": [9.92, 12.63, 6.69], "O57": [5.5, 8.48, 11.3], "O60": [0.31, 4.4, 8.39], "O63": [11.47, 8.84, 8.86], "O64": [5.33, 5.08, 6.81], "O65": [7.09, 4.86, 4.62], "O66": [10.26, 6.24, 12.01], "O67": [4.47, 5.85, 11.09], "O71": [6.89, 5.95, 9.0], "O73": [5.02, 6.8, 4.55], "O77": [1.77, 7.32, 4.62], "O78": [6.55, 9.1, 4.46], "O82": [7.46, 2.25, 5.63], "O83": [7.58, 6.7, 12.36], "O84": [2.32, 2.21, 8.31], "O85": [0.58, 8.32, 12.54], "O86": [7.18, 3.31, 8.18], "O87": [9.41, 4.44, 6.22], "O89": [9.63, 9.85, 6.79], "O94": [5.67, 3.29, 11.38], "O95": [1.26, 8.77, 2.44], "O96": [4.59, 3.98, 9.16], "O97": [2.87, 10.09, 0.88], "O99": [3.16, 7.91, 12.74], "O100": [8.23, 11.38, 4.9], "O101": [0.8, 6.05, 2.1], "O102": [5.99, 0.25, -0.05], "O103": [3.61, 12.21, 8.26], "O105": [7.37, 4.21, 1.53], "O107": [-0.17, 1.81, 8.6], "O108": [5.63, 6.37, 1.01], "O109": [13.76, 4.09, 9.84]}}]}